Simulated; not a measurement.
{"formula": "Ta5Ru6Ge", "space_group": "Immm", "property": "relaxed structure and formation energy", "method": {"name": "r²SCAN", "program": "dft", "known_error": "On alloys and other crystals with few anions or none in our tests, it missed measured formation enthalpies by 0.05 eV per atom and volumes by 1.5% on average. Its competing phases and elements may have used any of our builds. Put on one zero, their energies agreed within 0.13 meV per atom in nine of ten, but about one magnetic run in fifty ended in another state."}, "notes": ["A learned potential took the relaxation's first steps, and DFT finished it. No distortion of lower symmetry was looked for, except any that an order of spins or orbitals brings, so the crystal may be unstable against one.", "The values with spin–orbit coupling rest on a further run, with no atom moved. All the others leave it out.", "The hull is built from a list of measured and predicted phases of these elements, in the same method. Most of those were relaxed by a learned potential and then loosely by DFT, which in a few left the potential's cell as it was.", "In our tests the cohesive energies of 22 transition metals missed by 0.4 eV per atom on average, and a compound carries its elements' errors in proportion.", "The states at the Fermi level are averaged over about 0.1 eV.", "A label such as Ta1 counts that element's sites, in the structure's order.", "The formation energy is relative to bcc Ta, hcp Ru and diamond Ge.", "Our list of phases has no other structure of this formula, so none was compared."], "structure": {"cell": {"a": 4.293, "b": 6.711, "c": 12.769}, "sites": [["Ta", "2a", 0, 0, 0], ["Ta", "4i", 0, 0, 0.3267], ["Ta", "4j", 0.5, 0, 0.1515], ["Ru", "4h", 0, 0.2229, 0.5], ["Ru", "8l", 0, 0.2662, 0.1672], ["Ge", "2d", 0.5, 0, 0.5]], "relaxed_in": "r²SCAN", "before_relaxation": {"source": "a calculated one from the Alexandria database", "space_group": "Immm", "cell": {"a": 4.319, "b": 6.77, "c": 12.865}, "sites": [["Ta", "2a", 0, 0, 0], ["Ta", "4i", 0, 0, 0.3264], ["Ta", "4j", 0.5, 0, 0.152], ["Ru", "4h", 0, 0.2239, 0.5], ["Ru", "8l", 0, 0.2646, 0.1671], ["Ge", "2d", 0.5, 0, 0.5]]}}, "values": {"formation_energy_eV_per_atom": -0.412, "energy_above_hull_meV_per_atom": 24, "cohesive_energy_eV_per_atom": 7.2, "band_gap_eV": 0.0, "states_at_fermi_level_per_eV_per_atom": 0.78, "unenhanced_sommerfeld_coefficient_mJ_per_K2_per_mol_of_atoms": 1.84, "density_g_per_cm3": 14.3, "volume_Å3_per_atom": 15.33, "magnetic_order": "none", "formation_energy_with_spin_orbit_eV_per_atom": -0.419, "band_gap_with_spin_orbit_eV": 0.0, "states_at_fermi_level_with_spin_orbit_per_eV_per_atom": 0.75, "dimensions_of_bonding": 3, "is_polar": false, "nearest_neighbours_Å": {"Ru–Ge": 2.62, "Ta–Ru": 2.66}, "neighbours": {"Ta1": "8 Ru (4 at 2.78 and 4 at 2.84 Å) and 4 Ta at 2.89 Å [cuboctahedron]", "Ta2": "8 Ru (4 at 2.66, 2 at 2.67 and 2 at 2.71 Å), 2 Ge at 3.08 Å and 4 Ta (2 at 3.10 and 2 at 3.37 Å)", "Ta3": "8 Ru (2 at 2.68 and 6 at 2.80 Å) and 6 Ta (2 at 2.89, 2 at 3.10 and 2 at 3.37 Å)", "Ru1": "2 Ge at 2.62 Å, 6 Ta (2 at 2.67, 2 at 2.68 and 2 at 2.84 Å) and 5 Ru (1 at 2.99 and 4 at 3.03 Å)", "Ru2": "1 Ge at 2.65 Å, 7 Ta at 2.66 to 2.80 Å and 5 Ru (2 at 3.02, 2 at 3.03 and 1 at 3.14 Å)", "Ge": "8 Ru (4 at 2.62 and 4 at 2.65 Å) and 4 Ta at 3.08 Å"}, "lowest_mixture_of_other_formulas": [{"formula": "TaRu", "space_group": "P2/m", "share_of_atoms": 0.542, "formation_energy_eV_per_atom": -0.429, "structure_is_from": "our own calculations"}, {"formula": "Ta2Ru3Ge2", "space_group": "R3m", "share_of_atoms": 0.292, "formation_energy_eV_per_atom": -0.469, "structure_is_from": "OQMD"}, {"formula": "Ta3Ru5", "space_group": "Pbam", "share_of_atoms": 0.167, "formation_energy_eV_per_atom": -0.401, "structure_is_by_analogy": true}], "energy_above_that_mixture_meV_per_atom": 24}, "notes_on_the_results": {"notes": ["The relaxed crystal is itself among the listed phases, one from Alexandria.", "No lower state came from starting with parallel spins."]}, "run_times": {"relaxation_and_ground_state": ["The learned potential PET-MAD, first guess at the structure, which DFT may not use (12 atoms): 21 s on 4 vCPUs (Intel Xeon).", "r²SCAN single point, 5 runs (12 atoms): from 14 s (192 k-points, light settings) to 33 s (480 k-points) on 4 vCPUs (AMD EPYC), summing to 1.9 min.", "r²SCAN relaxation (12 atoms, 192 k-points, 7 steps): 12 s on 16 vCPUs (AMD EPYC).", "r²SCAN single point with band energies (12 atoms, 243 k-points, bands at 192 k-points): 17 s on 16 vCPUs (AMD EPYC).", "r²SCAN single point with density of states (12 atoms, 135 k-points, 1,080-point k-mesh for the density of states): 12 s on 16 vCPUs (AMD EPYC).", "r²SCAN+SOC single point with density of states (12 atoms, 135 k-points, 1,080-point k-mesh for the density of states): 43 s on 16 vCPUs (AMD EPYC).", "Together these used 31 vCPU-minutes."]}}